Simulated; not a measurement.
{"material": "CaSnO₃/KTaO₃ on KTa₀.₇₅Nb₀.₂₅O₃(001)", "family": "junctions of perovskite oxides", "design": {"substrate": "KTa0.75Nb0.25O3", "face": "001", "first": "CaSnO3", "second": "KTaO3"}, "junction": "CaSnO₃/KTaO₃ on KTa₀.₇₅Nb₀.₂₅O₃(001)", "structure": "perovskite", "substrate": "KTa₀.₇₅Nb₀.₂₅O₃", "face": "(001)", "method": {"program": "dft", "version": "0.2.0 for most permittivities and relaxations of superlattices", "settings": "PAW at 520 eV. Each layer is relaxed in r²SCAN as a strained bulk crystal. Its band edges are those of a dielectric-dependent hybrid, which is PBE0 with its share of exact exchange set once to the inverse of the layer's electronic permittivity in r²SCAN. r²SCAN adds the shifts from a finer k-mesh and from spin–orbit coupling. The potentials at the atoms of an r²SCAN superlattice line up the two layers, whose middles are held while the interfaces relax, and the barriers are the mean of its two interfaces'."}, "check_against_measurements": {"summary": "The barrier for holes was compared with five measured junctions (Schafranek et al., 2011; Treske et al., 2015; Baniecki et al., 2017; Kim et al., 2019; Hoffmann et al., 2026), which are too few for a verdict. Two of the five are photoemission values that their authors think 0.3 and 0.4 eV too small, and two more junctions were left out since laboratories disagree. Its mean error was 0.58 eV in a value, more than the measured values' mean size of 0.34 eV, and 0.43 eV in a change between two junctions, which beats predicting no change (0.73 eV) only through one of the five. Two barriers calculated as 1.1 eV were measured as 0.16 and 0.30 eV, and one calculated as −0.54 eV as 0.15 eV. HSE06, which hadn't been chosen beforehand, did better on the same five, with 0.37 eV in a value and 0.16 eV in a change. The barrier for electrons did worse than predicting no change, with a mean error of 1.2 eV on six junctions, whose values were derived from valence offsets and gaps, or from tunnelling fits that their authors call underestimates (Kim et al., 2017 and 2019; Cho et al., 2021). Alloys and the gaps are unchecked.", "properties": {"barrier for holes": {"bar": "missed, with too few cases, an error in a change of 0.43 eV, against a bar of 0.35 and 0.73 for predicting no change, and an error in a value of 0.58 eV, against a bar of 0.17", "least_change_taken_as_resolved": "0.75 eV"}}, "failed": {"barrier for electrons": "an error in a change of 0.83 eV, against a bar of 0.13 and 0.27 for predicting no change"}}, "warnings": "An alloy is one small ordered cell, the interfaces are undoped, and the atoms don't vibrate. Whether a layer could be grown, or would relax its strain, separate or take another structure, is untested. Each bulk layer keeps a centre of inversion, so a ferroelectric is calculated unpolarised. The superlattice's free planes can polarise. In five junctions with a titanate, barring their moves in the plane changed the r²SCAN line-up by up to 0.05 eV. Relaxed in the DFT code's r²SCAN, eleven alloys' lattice constants lay from 0.1% below to 0.8% above the interpolated ones, so an alloy's strains can be out by that much. Two B cations in equal amounts are in rock-salt order, whose gap may be far from a random alloy's. The layers share an AO plane at one interface and a BO₂ plane at the other, and the barriers are the mean of the two. Those planes leave no charge even where the cations' valences differ, so any electron gas is left out.", "definitions": "The barrier for electrons is the second layer's conduction edge less the first's, and that for holes is the first's valence edge less the second's. Of the four methods, the last is the result, and the only one that the check against measurements speaks of. The substrate only sets the lattice in the plane. Strain is positive under tension, against a lattice that in an alloy is interpolated linearly between calculated ones.", "barriers_from_the_first_layer_into_the_second_eV": {"r²SCAN": {"electrons": -0.302, "holes": -0.248}, "HSE06": {"electrons": -0.181, "holes": -0.31}, "dielectric-dependent hybrid": {"electrons": -0.291, "holes": -0.608}, "that hybrid with spin–orbit coupling": {"electrons": -0.441, "holes": -0.608}}, "calculated_alignment": "straddling (type I)", "layers": [{"material": "CaSnO₃", "is_an_ordered_model_of_an_alloy": false, "strains_along_the_cell_vectors_in_the_plane_percent": [0.93, 0.93], "principal_strains_in_the_plane_percent": [0.93, 0.93], "strain_along_the_growth_percent": -0.72, "mean_bonds_A": {"Sn–O": 2.07}, "mean_B_O_B_angles_degrees": {"in the plane": 148.1, "across the plane": 144.8}, "electronic_permittivity_r2scan": 3.96, "share_of_exact_exchange": 0.253, "orbitals_of_the_edges_r2scan": {"valence": {"O 2p": 0.99, "Sn 4d": 0.007}, "conduction": {"O 2s": 0.24, "O 2p": 0.232, "Sn 5s": 0.384, "Ca 3s": 0.007, "Ca 4s": 0.137}}, "gap_eV": {"r²SCAN": 3.174, "HSE06": 4.067, "dielectric-dependent hybrid": 4.818, "that hybrid with spin–orbit coupling": 4.821}, "structure_before_relaxing_A": {"symbols": ["O", "O", "O", "O", "O", "O", "O", "O", "O", "O", "O", "O", "Sn", "Sn", "Sn", "Sn", "Ca", "Ca", "Ca", "Ca"], "cell": [[5.645, 0.0, 0.0], [0.0, 5.645, 0.0], [0.0, 0.0, 7.865206]], "positions": [[1.270125, 1.552375, -0.196647], [4.092625, 1.270125, 0.196647], [1.552375, 4.374875, -0.196647], [4.374875, 4.092625, 0.196647], [0.282225, 0.0, 1.966301], [2.540275, 2.8225, 1.966301], [1.270125, 1.552375, 4.12925], [4.092625, 1.270125, 3.735956], [1.552375, 4.374875, 4.12925], [4.374875, 4.092625, 3.735956], [-0.282225, 0.0, 5.898904], [3.104725, 2.8225, 5.898904], [0.0, 0.0, 0.0], [2.8225, 2.8225, 0.0], [0.0, 0.0, 3.932603], [2.8225, 2.8225, 3.932603], [2.8225, 0.0, 1.966301], [0.0, 2.8225, 1.966301], [2.8225, 0.0, 5.898904], [0.0, 2.8225, 5.898904]]}, "structure_after_relaxing_A": {"symbols": ["O", "O", "O", "O", "O", "O", "O", "O", "O", "O", "O", "O", "Sn", "Sn", "Sn", "Sn", "Ca", "Ca", "Ca", "Ca"], "cell": [[5.645, 0.0, 0.0], [0.0, 5.645, 0.0], [0.0, 0.0, 7.851897]], "positions": [[1.134252, 1.679268, 7.43169], [3.956752, 1.143232, 0.420207], [1.688248, 4.501768, 7.43169], [4.510748, 3.965732, 0.420207], [0.583906, 0.215976, 1.962974], [2.238594, 3.038476, 1.962974], [1.134252, 1.679268, 4.346155], [3.956752, 1.143232, 3.505742], [1.688248, 4.501768, 4.346155], [4.510748, 3.965732, 3.505742], [5.061094, -0.215976, 5.888923], [3.406406, 2.606524, 5.888923], [0.0, -0.0, -0.0], [2.8225, 2.8225, -0.0], [0.0, 0.0, 3.925948], [2.8225, 2.8225, 3.925948], [2.88546, -0.271373, 1.962974], [-0.06296, 2.551127, 1.962974], [2.75954, 0.271373, 5.888923], [0.06296, 3.093873, 5.888923]]}}, {"material": "KTaO₃", "is_an_ordered_model_of_an_alloy": false, "strains_along_the_cell_vectors_in_the_plane_percent": [0.04, 0.04], "principal_strains_in_the_plane_percent": [0.04, 0.04], "strain_along_the_growth_percent": -0.01, "mean_bonds_A": {"Ta–O": 1.995}, "mean_B_O_B_angles_degrees": {"in the plane": 180.0, "across the plane": 180.0}, "electronic_permittivity_r2scan": 4.91, "share_of_exact_exchange": 0.204, "orbitals_of_the_edges_r2scan": {"valence": {"O 2p": 1.0}, "conduction": {"Ta 5d": 1.0}}, "gap_eV": {"r²SCAN": 2.624, "HSE06": 3.577, "dielectric-dependent hybrid": 3.919, "that hybrid with spin–orbit coupling": 3.772}, "structure_before_relaxing_A": {"symbols": ["O", "O", "O", "O", "O", "O", "O", "O", "O", "O", "O", "O", "Ta", "Ta", "Ta", "Ta", "K", "K", "K", "K"], "cell": [[5.645, 0.0, 0.0], [0.0, 5.645, 0.0], [0.0, 0.0, 7.978304]], "positions": [[1.270125, 1.552375, -0.199468], [4.092625, 1.270125, 0.199468], [1.552375, 4.374875, -0.199468], [4.374875, 4.092625, 0.199468], [0.282236, 0.0, 1.994576], [2.540264, 2.8225, 1.994576], [1.270125, 1.552375, 4.18862], [4.092625, 1.270125, 3.789684], [1.552375, 4.374875, 4.18862], [4.374875, 4.092625, 3.789684], [-0.282236, 0.0, 5.983728], [3.104736, 2.8225, 5.983728], [0.0, 0.0, 0.0], [2.8225, 2.8225, 0.0], [0.0, 0.0, 3.989152], [2.8225, 2.8225, 3.989152], [2.8225, 0.0, 1.994576], [0.0, 2.8225, 1.994576], [2.8225, 0.0, 5.983728], [0.0, 2.8225, 5.983728]]}, "structure_after_relaxing_A": {"symbols": ["O", "O", "O", "O", "O", "O", "O", "O", "O", "O", "O", "O", "Ta", "Ta", "Ta", "Ta", "K", "K", "K", "K"], "cell": [[5.645, 0.0, 0.0], [0.0, 5.645, 0.0], [0.0, 0.0, 7.979301]], "positions": [[1.411247, 1.411259, 7.979275], [4.233747, 1.411241, 2.6e-05], [1.411253, 4.233759, 7.979275], [4.233753, 4.233741, 2.6e-05], [4.2e-05, 1e-06, 1.994825], [2.822458, 2.822501, 1.994825], [1.411247, 1.411259, 3.989677], [4.233747, 1.411241, 3.989625], [1.411253, 4.233759, 3.989677], [4.233753, 4.233741, 3.989625], [5.644958, -1e-06, 5.984476], [2.822542, 2.822499, 5.984476], [-0.0, -0.0, 0.0], [2.8225, 2.8225, 0.0], [-0.0, -0.0, 3.989651], [2.8225, 2.8225, 3.989651], [2.822514, 1e-06, 1.994825], [-1.4e-05, 2.822501, 1.994825], [2.822486, -1e-06, 5.984476], [1.4e-05, 2.822499, 5.984476]]}}], "superlattice": {"thicknesses_A": {"CaSnO₃": 21.6, "KTaO₃": 25.9}, "atoms_held": [1, 3, 6, 8, 11, 14, 17, 20, 23, 26, 29, 31, 34, 36, 39, 42, 45, 48, 51, 53, 56, 59, 63, 66, 70, 73, 76, 79, 82, 85, 89, 92, 95, 98, 102, 105, 108, 111, 115, 118], "structure_before_relaxing_A": {"symbols": ["O", "O", "O", "O", "O", "O", "O", "O", "O", "O", "O", "O", "O", "O", "O", "O", "O", "O", "O", "O", "O", "O", "O", "O", "O", "O", "O", "O", "O", "O", "O", "O", "O", "Sn", "Sn", "Sn", "Sn", "Sn", "Sn", "Sn", "Sn", "Sn", "Sn", "Sn", "Ca", "Ca", "Ca", "Ca", "Ca", "Ca", "Ca", "Ca", "Ca", "Ca", "Ca", "O", "O", "O", "O", "O", "O", "O", "O", "O", "O", "O", "O", "O", "O", "O", "O", "O", "O", "O", "O", "O", "O", "O", "O", "O", "O", "O", "O", "O", "O", "O", "O", "O", "O", "O", "O", "O", "O", "O", "Ta", "Ta", "Ta", "Ta", "Ta", "Ta", "Ta", "Ta", "Ta", "Ta", "Ta", "Ta", "Ta", "K", "K", "K", "K", "K", "K", "K", "K", "K", "K", "K", "K", "K"], "cell": [[5.645, 0.0, 0.0], [0.0, 5.645, 0.0], [0.0, 0.0, 47.525445]], "positions": [[1.134252, 1.679268, 47.105238], [1.134252, 1.679268, 7.43169], [1.134252, 1.679268, 15.283587], [3.956752, 1.143232, 8.272104], [3.956752, 1.143232, 16.124001], [1.688248, 4.501768, 47.105238], [1.688248, 4.501768, 7.43169], [1.688248, 4.501768, 15.283587], [4.510748, 3.965732, 8.272104], [4.510748, 3.965732, 16.124001], [0.583906, 0.215976, 1.962974], [0.583906, 0.215976, 9.814871], [0.583906, 0.215976, 17.666768], [2.238594, 3.038476, 1.962974], [2.238594, 3.038476, 9.814871], [2.238594, 3.038476, 17.666768], [1.134252, 1.679268, 4.346155], [1.134252, 1.679268, 12.198052], [1.134252, 1.679268, 20.049949], [3.956752, 1.143232, 3.505742], [3.956752, 1.143232, 11.357639], [3.956752, 1.143232, 19.209536], [1.688248, 4.501768, 4.346155], [1.688248, 4.501768, 12.198052], [1.688248, 4.501768, 20.049949], [4.510748, 3.965732, 3.505742], [4.510748, 3.965732, 11.357639], [4.510748, 3.965732, 19.209536], [5.061094, 5.429024, 5.888923], [5.061094, 5.429024, 13.74082], [3.406406, 2.606524, 5.888923], [3.406406, 2.606524, 13.74082], [3.406406, 2.606524, 21.592717], [-0.0, -0.0, 0.0], [-0.0, -0.0, 7.851897], [-0.0, -0.0, 15.703794], [2.8225, 2.8225, 7.851897], [2.8225, 2.8225, 15.703794], [-0.0, -0.0, 3.925948], [-0.0, -0.0, 11.777845], [-0.0, -0.0, 19.629742], [2.8225, 2.8225, 3.925948], [2.8225, 2.8225, 11.777845], [2.8225, 2.8225, 19.629742], [2.88546, 5.373627, 1.962974], [2.88546, 5.373627, 9.814871], [2.88546, 5.373627, 17.666768], [5.58204, 2.551127, 1.962974], [5.58204, 2.551127, 9.814871], [5.58204, 2.551127, 17.666768], [2.75954, 0.271373, 5.888923], [2.75954, 0.271373, 13.74082], [0.06296, 3.093873, 5.888923], [0.06296, 3.093873, 13.74082], [0.06296, 3.093873, 21.592717], [1.411247, 1.411259, 23.587516], [1.411247, 1.411259, 31.566817], [1.411247, 1.411259, 39.546118], [4.233747, 1.411241, 23.587568], [4.233747, 1.411241, 31.566869], [4.233747, 1.411241, 39.54617], [4.233747, 1.411241, 2.6e-05], [1.411253, 4.233759, 23.587516], [1.411253, 4.233759, 31.566817], [1.411253, 4.233759, 39.546118], [4.233753, 4.233741, 23.587568], [4.233753, 4.233741, 31.566869], [4.233753, 4.233741, 39.54617], [4.233753, 4.233741, 2.6e-05], [4.2e-05, 1e-06, 25.582367], [4.2e-05, 1e-06, 33.561668], [4.2e-05, 1e-06, 41.540969], [2.822458, 2.822501, 25.582367], [2.822458, 2.822501, 33.561668], [2.822458, 2.822501, 41.540969], [1.411247, 1.411259, 27.577219], [1.411247, 1.411259, 35.55652], [1.411247, 1.411259, 43.535821], [4.233747, 1.411241, 27.577167], [4.233747, 1.411241, 35.556468], [4.233747, 1.411241, 43.535769], [1.411253, 4.233759, 27.577219], [1.411253, 4.233759, 35.55652], [1.411253, 4.233759, 43.535821], [4.233753, 4.233741, 27.577167], [4.233753, 4.233741, 35.556468], [4.233753, 4.233741, 43.535769], [5.644958, 5.644999, 21.592717], [5.644958, 5.644999, 29.572018], [5.644958, 5.644999, 37.551319], [5.644958, 5.644999, 45.53062], [2.822542, 2.822499, 29.572018], [2.822542, 2.822499, 37.551319], [2.822542, 2.822499, 45.53062], [-0.0, -0.0, 23.587542], [-0.0, -0.0, 31.566843], [-0.0, -0.0, 39.546144], [2.8225, 2.8225, 23.587542], [2.8225, 2.8225, 31.566843], [2.8225, 2.8225, 39.546144], [2.8225, 2.8225, -0.0], [-0.0, -0.0, 27.577193], [-0.0, -0.0, 35.556494], [-0.0, -0.0, 43.535795], [2.8225, 2.8225, 27.577193], [2.8225, 2.8225, 35.556494], [2.8225, 2.8225, 43.535795], [2.822514, 1e-06, 25.582367], [2.822514, 1e-06, 33.561668], [2.822514, 1e-06, 41.540969], [5.644986, 2.822501, 25.582367], [5.644986, 2.822501, 33.561668], [5.644986, 2.822501, 41.540969], [2.822486, 5.644999, 21.592717], [2.822486, 5.644999, 29.572018], [2.822486, 5.644999, 37.551319], [2.822486, 5.644999, 45.53062], [1.4e-05, 2.822499, 29.572018], [1.4e-05, 2.822499, 37.551319], [1.4e-05, 2.822499, 45.53062]]}, "structure_after_relaxing_A": {"symbols": ["O", "O", "O", "O", "O", "O", "O", "O", "O", "O", "O", "O", "O", "O", "O", "O", "O", "O", "O", "O", "O", "O", "O", "O", "O", "O", "O", "O", "O", "O", "O", "O", "O", "Sn", "Sn", "Sn", "Sn", "Sn", "Sn", "Sn", "Sn", "Sn", "Sn", "Sn", "Ca", "Ca", "Ca", "Ca", "Ca", "Ca", "Ca", "Ca", "Ca", "Ca", "Ca", "O", "O", "O", "O", "O", "O", "O", "O", "O", "O", "O", "O", "O", "O", "O", "O", "O", "O", "O", "O", "O", "O", "O", "O", "O", "O", "O", "O", "O", "O", "O", "O", "O", "O", "O", "O", "O", "O", "O", "Ta", "Ta", "Ta", "Ta", "Ta", "Ta", "Ta", "Ta", "Ta", "Ta", "Ta", "Ta", "Ta", "K", "K", "K", "K", "K", "K", "K", "K", "K", "K", "K", "K", "K"], "cell": [[5.645, 0.0, 0.0], [0.0, 5.645, 0.0], [0.0, 0.0, 47.525445]], "positions": [[1.268036, 1.618867, 47.410435], [1.134252, 1.679268, 7.43169], [1.132914, 1.674609, 15.259433], [3.956752, 1.143232, 8.272104], [3.937396, 1.132526, 16.116411], [1.634905, 4.400373, 47.41491], [1.688248, 4.501768, 7.43169], [1.6822, 4.503075, 15.288122], [4.510748, 3.965732, 8.272104], [4.501783, 3.972327, 16.151041], [0.510302, 0.181115, 1.984693], [0.583906, 0.215976, 9.814871], [0.554083, 0.234585, 17.654692], [2.354545, 2.96582, 1.963405], [2.238594, 3.038476, 9.814871], [2.245524, 3.01165, 17.645258], [1.13076, 1.681212, 4.334204], [1.134252, 1.679268, 12.198052], [1.023296, 1.737032, 19.987627], [3.934761, 1.118498, 3.514533], [3.956752, 1.143232, 11.357639], [3.95129, 1.174554, 19.228214], [1.6945, 4.501053, 4.323844], [1.688248, 4.501768, 12.198052], [1.540417, 4.401588, 19.915742], [4.529379, 3.940582, 3.51003], [4.510748, 3.965732, 11.357639], [4.434466, 3.990582, 19.341845], [5.057607, 5.421872, 5.893314], [5.061094, 5.429024, 13.74082], [3.412467, 2.60063, 5.895679], [3.406406, 2.606524, 13.74082], [3.183166, 2.803298, 21.661833], [0.005924, -0.020763, 0.001373], [0.0, 0.0, 7.851897], [-0.010981, 0.010348, 15.699577], [2.8225, 2.8225, 7.851897], [2.818688, 2.818225, 15.697272], [-0.017158, -0.001521, 3.938035], [0.0, 0.0, 11.777845], [-0.011594, 0.01449, 19.612109], [2.838844, 2.819626, 3.941893], [2.8225, 2.8225, 11.777845], [2.748868, 2.791088, 19.622641], [2.840665, 5.410935, 1.929287], [2.88546, 5.373627, 9.814871], [2.856044, 5.366863, 17.667421], [5.615318, 2.581775, 1.930524], [5.58204, 2.551127, 9.814871], [5.569108, 2.589503, 17.726319], [2.754006, 0.267882, 5.884431], [2.75954, 0.271373, 13.74082], [0.068358, 3.090728, 5.887543], [0.06296, 3.093873, 13.74082], [-0.017825, 3.105859, 21.532936], [1.371898, 1.441125, 23.468522], [1.411247, 1.411259, 31.566817], [1.411858, 1.416207, 39.536048], [4.226875, 1.394264, 23.705496], [4.233747, 1.411241, 31.566869], [4.232938, 1.416427, 39.548972], [4.057098, 1.302228, 0.329082], [1.388456, 4.184222, 23.458114], [1.411253, 4.233759, 31.566817], [1.412323, 4.237054, 39.536144], [4.252529, 4.206035, 23.712149], [4.233753, 4.233741, 31.566869], [4.232493, 4.236874, 39.549041], [4.364323, 4.054241, 0.339389], [0.082892, -0.009552, 25.592742], [4.2e-05, 1e-06, 33.561668], [0.021031, 0.006015, 41.53438], [2.762757, 2.81562, 25.589375], [2.822458, 2.822501, 33.561668], [2.798957, 2.828291, 41.536151], [1.418057, 1.41161, 27.605663], [1.411247, 1.411259, 35.55652], [1.413692, 1.425069, 43.562566], [4.241749, 1.412395, 27.558931], [4.233747, 1.411241, 35.556468], [4.232879, 1.427946, 43.482441], [1.418729, 4.234145, 27.60622], [1.411253, 4.233759, 35.55652], [1.414555, 4.240117, 43.561623], [4.238636, 4.236292, 27.560399], [4.233753, 4.233741, 35.556468], [4.226774, 4.242816, 43.481304], [5.410402, 5.525009, 21.683695], [5.638559, 5.644472, 29.573645], [5.644958, 5.644999, 37.551319], [5.524704, 5.645586, 45.489656], [2.836974, 2.821594, 29.573174], [2.822542, 2.822499, 37.551319], [2.948093, 2.823455, 45.541686], [-0.015526, 0.083526, 23.597577], [0.0, 0.0, 31.566843], [0.001803, 0.003125, 39.553304], [2.84971, 2.890386, 23.590577], [2.8225, 2.8225, 31.566843], [2.821286, 2.825603, 39.53894], [2.763653, 2.812402, -0.01809], [0.008907, -0.002384, 27.584867], [0.0, 0.0, 35.556494], [-0.00377, 0.022499, 43.547996], [2.822515, 2.82002, 27.582487], [2.8225, 2.8225, 35.556494], [2.834681, 2.844829, 43.513268], [2.825542, 0.012386, 25.607383], [2.822514, 1e-06, 33.561668], [2.820911, 0.010233, 41.533087], [5.656373, 2.840755, 25.610998], [5.644986, 2.822501, 33.561668], [5.648789, 2.83237, 41.533159], [2.805495, 5.733622, 21.621491], [2.827049, 5.644063, 29.57864], [2.822486, 5.644999, 37.551319], [2.820053, 5.681981, 45.485679], [0.00102, 2.821494, 29.578386], [1.4e-05, 2.822499, 37.551319], [-0.004775, 2.859579, 45.490115]]}}, "run_times": ["r²SCAN relaxation of a strained layer in the DFT code, 4 runs (20 atoms): 24 to 56 s each on 16 vCPUs (AMD EPYC, Intel Xeon).", "r²SCAN bands and permittivity of a strained layer in the DFT code, 2 runs (20 atoms): 69 to 112 s each on 16 vCPUs (Intel Xeon).", "r²SCAN, HSE06, dielectric-dependent hybrid and spin–orbit levels of a strained layer in the DFT code, 2 runs (20 atoms): 64 to 98 s each on 16 vCPUs (AMD EPYC).", "r²SCAN relaxation of the superlattice (120 atoms): 249 s on 16 vCPUs (Intel Xeon)."]}